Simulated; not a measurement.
{"formula": "HfNb2Si2", "space_group": "P4/mbm", "property": "electric field gradients and quadrupole couplings", "method": {"name": "r²SCAN", "program": "dft", "known_error": "In our tests on 74 crystals, 83 quadrupole couplings of various elements lay typically 10% from the measured ones, and within 25% four times in five, though small ones can be far off."}, "notes": ["The gradients are for atoms at rest. Vzz is the tensor's principal value of largest size. A coupling is the size of eQVzz/h, for the isotope's tabulated quadrupole moment Q (Stone, IAEA, INDC(NDS)-0833, 2021).", "Spin–orbit coupling is left out, which can move the gradients at and beside Hf. In our tests it moved some heavy elements' by next to nothing, and Bi's in Bi₂Se₃ by over half."], "caution": "Some of these results are doubtful; see the notes after them.", "values": {"sites": {"Hf": {"Vzz_1e21_V_per_m2": -8.1, "asymmetry": 0.0, "isotope": "177Hf", "quadrupole_coupling_size_MHz": 660, "highest_NQR_line_MHz": 141}, "Nb": {"Vzz_1e21_V_per_m2": 1.86, "asymmetry": 0.86, "Vzz_axis": "at right angles to c", "isotope": "93Nb", "quadrupole_coupling_size_MHz": 14.4, "highest_NQR_line_MHz": 2.24}, "Si": {"Vzz_1e21_V_per_m2": -1.37, "asymmetry": 0.82}}}, "structure": {"cell": {"a": 6.849, "c": 3.497}, "sites": [["Hf", "2a", 0, 0, 0], ["Nb", "4h", 0.1712, 0.6712, 0.5], ["Si", "4g", 0.3753, 0.8753, 0]], "relaxed_in": "r²SCAN", "starting_structure": "a calculated one from the Open Quantum Materials Database"}, "ground_state": {"method": "r²SCAN", "program": "dft", "energy_above_hull_meV_per_atom": 10, "magnetic_order": "none"}, "notes_on_the_results": {"notes": ["By Löwdin's projections, Nb's d orbitals hold 4.52 electrons, and dxy + dx²−y² − (dxz + dyz)/2 − dz² is +0.09, with z along the axis of Vzz. These counts move charge from anions to cations, so they compare only between sites with like neighbours, and to about 0.03 electron. A positive imbalance makes Vzz more positive, but uneven p orbitals, which aren't counted, often outweigh it.", "At Hf and Si, a coarser mesh of k-points may change the gradient by up to a quarter, or by 0.04 × 10²¹ V/m² where it is small.", "Where the asymmetry is near 1, Vzz's sign and axis say little."]}, "run_times": {"this_property": ["r²SCAN single point with electric field gradients (10 atoms, 2,400 k-points): 15 s on 16 vCPUs (AMD EPYC).", "r²SCAN single point with electric field gradients (10 atoms, 1,152 k-points): 29 s on 4 vCPUs (AMD EPYC).", "r²SCAN single point (10 atoms, 500 k-points): 21 s on 4 vCPUs (AMD EPYC).", "Together these used 7.3 vCPU-minutes."]}}